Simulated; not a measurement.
{"formula": "TaCrIr2", "space_group": "I4/mmm", "property": "optical response and colour of a metal", "method": {"name": "r²SCAN", "program": "dft", "known_error": "In our tests on 21 metals, its reflectance near 633 nm missed the measured one by 4 percentage points in the median, but by 19 to 28 in copper, TiN and AuAl₂, and in an earlier test by 38 in VN."}, "notes": ["The spectrum is that of independent particles, without local fields or spin–orbit coupling. The free electrons' damping isn't calculated, but taken as 0.1 eV. The transitions between bands are smeared by 0.1 eV, and their lifetimes, which would smooth peaks and dips, are left out.", "A reflectance is a flat surface's at normal incidence, and the colour is that of its mirror reflection in daylight. They and ε are means over polarisations. The film is free-standing and has that mean ε, and the sunlight is AM1.5G. The sphere is far smaller than the wavelength, and a value for a range is a mean over photon energy.", "These are the figures of the magnetic order that is given, and can change much with that order. The plasma energy and colour can be far off if the moments are false. Its magnetic order, with its orbitals, has less symmetry than the structure, and so adds to any difference between polarisations. Domains, or warmth, would average that part out.", "The lowest plasmon is taken as the first energy at which ε₁ rises through zero with an ε₂ under 2, or under 5 if that zero is sharp. The strongest peak of energy loss can lie far higher. Over 8 eV ε₁ often grazes zero, so the plasmon can be many eV wide, and another zero could have counted. Its energy hasn't been tested against measurement.", "The remaining notes are on the crystal's structure and ground state.", "r²SCAN puts the magnetic metals Cr, Fe and Co too low in energy beside many of their compounds, so one that has been made can seem unstable, most of all where that element is among its competing phases.", "r²SCAN can give a metal moments that are too large, or that the real one lacks, and can choose the wrong order."], "structure": {"cell": {"a": 4.022, "c": 7.385}, "sites": [["Ta", "2a", 0, 0, 0], ["Cr", "2b", 0, 0, 0.5], ["Ir", "4d", 0, 0.5, 0.25]], "relaxed_in": "r²SCAN", "starting_structure": "a calculated one from the Alexandria database"}, "values": {"unscreened_plasma_energy_of_free_electrons_eV": 3.54, "polarisation_of_plasmon_and_onset": "across c", "lowest_plasmon_eV": 9.21, "interband_onset_eV": null, "reflectance_percent": {"450 nm": 56, "550 nm": 55, "633 nm": 55, "650 nm": 55}, "permittivity_at_633_nm": {"ε1": 9.5, "ε2": 26}, "interband_ε2": {"0.5 eV": 51, "0.75 eV": 52, "1 eV": 48, "1.25 eV": 35, "1.5 eV": 30, "2 eV": 26, "3 eV": 25, "5 eV": 14}, "colour_CIELAB": {"L*": 79, "a*": 0, "b*": -1, "C*": 1}, "sunlight_absorbed_by_an_opaque_piece_percent": 41, "daylight_through_a_10_nm_film_percent": 15, "width_of_hyperbolic_range_eV": null, "absorption_of_a_small_sphere_in_water_um2_per_um3": {"400 to 700 nm": 8.7, "700 to 1350 nm": 3.8}, "mean_interband_ε2_from_800_to_2500_nm": 43}, "ground_state": {"method": "r²SCAN", "program": "dft", "energy_above_hull_meV_per_atom": 40, "magnetic_order": "antiferromagnetic"}, "notes_on_the_results": {"notes": ["The free electrons' plasma energy is 3.54 eV (3.7 across c and 3.2 along c). The plasmon is given for light polarised across c, where the crystal conducts best. That polarisation's ε₁ first rises through zero at 0.56 eV, but with an ε₂ of 55 that is too damped to count as a plasmon. The lowest zero that is sharp, or has little loss, is the plasmon at 9.21 eV.", "For light polarised across c, the ε₂ of the transitions between bands is already over 1 at 0.3 eV, the lowest energy that is looked at, so no onset is given. A clear window, in which it stays under 1 just above the plasmon, is looked for only where the plasmon lies under 5 eV.", "At 633 nm, by axis, ε is 15 + 27i across c and −1.5 + 26i along c. Depending on the polarisation, it reflects 54% across c and 59% along c, a contrast of 6 points by the unrounded values.", "The absorption of a small sphere of it in water has no strong, clear peak between 0.5 and 5 eV, but rises to 38 μm² per μm³ by 5 eV. The sphere's plasmon needs ε₁ near −3.5 and a small ε₂.", "From 3.04 eV to 4.22 eV, ε₁ is negative for one polarisation and positive for another, and that is the widest of several such stretches. But to count as hyperbolic it has to be larger in size than ε₂ in both, and no such range is 0.05 eV wide. Within that stretch it comes nearest at 3.72 eV, where ε is −2.6 + 22i across c and 2.2 + 18i along c.", "The order of its spins splits polarisations that the structure makes alike, so its contrast between polarisations and any hyperbolic range may owe something to that order, and aren't given as values."]}, "run_times": {"this_property": ["r²SCAN single point with independent-particle optics (8 atoms, 720 k-points, 360-point k-mesh for the optics, 139 bands, k·p interpolation between the k-points, spin-polarised): 3.0 min on 16 vCPUs (Intel Xeon)."]}}